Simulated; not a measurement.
{"formula": "Ca2Pt6SiB", "space_group": "R-3m", "property": "plasma frequency and Fermi velocity", "method": {"name": "r²SCAN", "program": "The DFT code and BoltzTraP2 26.3.1", "known_error": "In our tests on 28 metals, its plasma frequencies missed the measured ones by 13% in the median and were mostly too high, most of all in the magnets Fe and FeSn, at 1.7 and 2.6 times the measured."}, "notes": ["BoltzTraP2 interpolated the bands from 165 irreducible k-points. The sums over the Fermi surface are at 300 K, without spin–orbit coupling. The plasma frequency is Drude's, unscreened. All electrons are taken to have one mean free path λ, which isn't calculated. Correlations that make electrons heavier are left out."], "values": {"plasma_frequency_eV": 3.56, "rms_fermi_velocity_1e5_m_per_s": 6.31, "resistivity_times_mean_free_path_1e-16_ohm_m2": 26.0, "lowest_plasma_frequency_eV": 3.43, "highest_plasma_frequency_eV": 3.83, "resistivity_times_mean_free_path_along_best_axis_1e-16_ohm_m2": 24.9, "resistivity_times_mean_free_path_along_worst_axis_1e-16_ohm_m2": 26.6}, "structure": {"cell": {"a": 5.69, "c": 18.435}, "sites": [["Ca", "6c", 0, 0, 0.2881], ["Pt", "18h", 0.1579, 0.8421, 0.1025], ["Si", "3a", 0, 0, 0], ["B", "3b", 0, 0, 0.5]], "relaxed_in": "r²SCAN", "starting_structure": "a calculated one from the Alexandria database"}, "ground_state": {"method": "r²SCAN", "program": "dft", "energy_above_hull_meV_per_atom": 45, "magnetic_order": "none"}, "notes_on_the_results": {"notes": ["The plasma frequency is 3.43 eV in the ab plane and 3.83 along c, with a root mean square of 3.56. On their own k-mesh, these sums have 0.21 states per eV and atom at the Fermi level.", "The resistivity times λ is 26.6 × 10⁻¹⁶ Ω m² in the ab plane and 24.9 along c, with a harmonic mean of 26.0."]}, "run_times": {"this_property": ["r²SCAN single point with band energies (10 atoms, 245 k-points, bands at 55 k-points): 17 s on 4 vCPUs (AMD EPYC).", "r²SCAN single point with band energies, 2 runs (10 atoms, 245 k-points): 13 s (bands at 165 k-points) and 18 s (bands at 320 k-points) on 16 vCPUs (AMD EPYC).", "BoltzTraP2, band interpolation and Boltzmann transport, 2 runs (10 atoms, 5 bands): 6 s (165 irreducible k-points) and 7 s (55 irreducible k-points) on 4 vCPUs (AMD EPYC).", "Together these used 10 vCPU-minutes."]}}